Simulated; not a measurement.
{"layers_of": "Cl", "formula": "Cl", "series": "Only the coverage changes.", "face": "Ni(111)", "about": "Part of a network of reactions for the thermal atomic layer deposition of Ni on itself. The slab was cut from the crystal at rev-vdW-DF2's lattice (a = 3.497 Å), and is 6.1 Å thick, with its lowest 50% of atoms held. It's a magnet in rev-vdW-DF2, with up to 0.7 μB on an atom, and the learned potentials that proposed its structures take no spin. In rev-vdW-DF2's tests of this slab with Cl, CO and an adatom, a finer k-mesh than the energies' moved an energy of adsorption by up to 0.01 eV (0.8%), a wider cell (where the site was the same) by 0.007 eV (0.4%), and more held layers by 0.01 eV (0.6%), where the percentages are of those energies' mean size. r²SCAN+rVV10 makes the clean slab a stronger magnet than rev-vdW-DF2 does (0.81 μB an atom against 0.65), and can stand apart on it: counted from CH₄ and H₂, it puts a C atom 0.48 eV higher, against at most 0.13 on the pure metals without spin.", "method": "Plane-wave PAW DFT in our DFT code. rev-vdW-DF2 made the structures and vibrations, from starts that learned potentials proposed, and r²SCAN+rVV10, optB88-vdW and RPBE are single points on those structures. optB88-vdW is close kin to rev-vdW-DF2, so their agreement shows little. RPBE has no dispersion, so it binds large fragments too weakly, to the slab and to each other. A star marks what is adsorbed. Energies are electronic, with no zero-point energy unless they say so. PET-MAD ran with D3 dispersion. The slab is Ni64, with its lowest 32 atoms held, in a cell of 0.85 nm² by 22.5 Å, with a dipole correction. Its k-mesh is 2×2 shifted for structures and 3×3 shifted for energies, which are extrapolated from a Gaussian smearing of 0.2 eV. Each energy had a search for lower electronic states. rev-vdW-DF2's also tested for a magnet, and the other methods have spin only where it found one. Each layer is the lowest that was found with every copy whole and touching the slab, and with no atom of the slab over about 1.8 Å from its site. It has to repeat with the cell, so an order that doesn't fit is missed. Copies may not come within bonding distance, of about 1.25 single bonds, except by metal, Si or B atoms, or as bare P. Nothing here tests a layer against breaking up, or against a compound of the film.", "known_errors": ["Against 9 binding energies of H, O and small molecules on Ru, Rh and Ir, derived from measurements, the mean absolute error was 0.33 eV (29% of the mean size) in rev-vdW-DF2, 0.49 (43%) in r²SCAN+rVV10, 0.33 (29%) in optB88-vdW and 0.29 (25%) in RPBE. In rev-vdW-DF2, all of them were too strong. RPBE's error is mostly that of NH₃ and two alkanes, which it binds too weakly or not at all. In rev-vdW-DF2, 7 differences between them of over 0.2 eV (0.61 on average) were 25% off, and 100% had the right sign. So rev-vdW-DF2 missed our pass mark (0.2 eV and 25%, with differences under 50% off and 85% right in sign). Trends between faces are barely tested. No measured case had a halogen, a precursor or a large ligand, or was on Mo or a compound.", "Against the 7 densest layers seen in vacuum on Ru and Rh, the mean absolute error was 0.10 of a layer (17% of the mean size) in rev-vdW-DF2, 0.14 (23%) in r²SCAN+rVV10, 0.10 (17%) in optB88-vdW and 0.08 (14%) in RPBE. Ours end where one more molecule binds by under 30 kT, partly at assumed temperatures, and Cl's and Br's were 56% and 31% too dense in rev-vdW-DF2, though slow sticking may limit the measured ones. Against 2 measured falls of binding with coverage on Ru, the mean absolute error was 0.18 eV (41% of the mean size) in rev-vdW-DF2, 0.15 (34%) in r²SCAN+rVV10, 0.18 (40%) in optB88-vdW and 0.07 (16%) in RPBE. So rev-vdW-DF2 met our pass mark (20% in the layers, and 0.2 eV and 50% in the falls). No measured case was of a large ligand, or on Mo or a compound.", "For 42 random fragments and faces, a search twice as long from another seed differed by 0.010 eV a copy on average over 216 counts (4% of their mean change with coverage), and 0.24 at worst, where no atom of the slab had moved by over 0.8 Å. Where one had, it was 0.037 eV a copy on average over 69 counts (11% of their mean change with coverage), and 0.23 at worst.", "In 54 random cases with no spin in the narrower cells, VASP's r²SCAN+rVV10 gave the changes in a copy's mean energy with coverage within 0.011 eV of this program's on average (2.4% of their mean size), and 0.05 eV at worst."], "search": "At each count the learned potential PET-MAD began 64 to 80 relaxations, of ordered and random arrangements and of changes to the lowest. Another learned potential also ranked the lowest, with short anneals. DFT relaxed up to 4 of each count, and a lower one may exist.", "reaction": "½ Cl2(g) → Cl*", "how_to_read": "A further copy's energy is the mean for those added since the row before. Structures have z from the clean slab's highest atom. Only the last listed copy vibrates, with everything else still, and it needn't be a typical one.", "clean_face_in_rev-vdW-DF2": {"sides_Å": [[9.89, 0.0], [-4.95, 8.57]], "repeats_of_its_smallest_cell": 16, "work_function_eV": 5.33, "highest_atoms_Å": "Ni 1.24 0.71 -2.00; Ni 0.00 2.85 -2.00; Ni -1.23 5.00 -2.00; Ni -2.47 7.14 -2.00; Ni 3.71 0.71 -2.00; Ni 2.48 2.85 -2.00; Ni 1.24 4.99 -2.00; Ni 0.00 7.14 -2.00; Ni 6.18 0.71 -2.00; Ni 4.95 2.85 -2.00; Ni 3.71 4.99 -2.00; Ni 2.48 7.14 -2.00; Ni 8.66 0.71 -2.00; Ni 7.42 2.85 -2.00; Ni 6.18 4.99 -2.00; Ni 4.95 7.14 -2.00; Ni 0.00 0.00 0.00; Ni -1.23 2.14 0.00; Ni -2.47 4.28 0.00; Ni -3.71 6.42 0.00; Ni 2.47 0.00 0.00; Ni 1.24 2.14 0.00; Ni 0.00 4.28 0.00; Ni -1.23 6.42 0.00; Ni 4.95 0.00 0.00; Ni 3.71 2.14 0.00; Ni 2.47 4.28 0.00; Ni 1.24 6.42 0.00; Ni 7.42 0.00 0.00; Ni 6.18 2.14 0.00; Ni 4.95 4.28 0.00; Ni 3.71 6.42 0.00"}, "layers": [{"copies": 1, "per_nm²": 1.2, "each_further_copy_eV": {"rev-vdW-DF2": -2.24, "r²SCAN+rVV10": -2.65, "optB88-vdW": -2.23, "RPBE": -1.74, "range": "0.91 eV, 41% of their mean size (0.42 eV without RPBE)", "signs": "agree"}, "in_rev-vdW-DF2": {"copies_by_their_bonds": {"Cl to 3 Ni": 1}, "bonds_to_the_slab_Å": {"Cl–Ni": "2.27"}, "mean_bader_charge_e": -0.45, "work_function_eV": 5.28, "moment_of_the_cell_μB": {"clean": 41.45, "with_it": 41.43}, "largest_move_of_a_slab_atom_Å": 0.07, "the_last_copy's_wavenumbers_cm-1": "133 133 234", "structure_Å": "Cl 1.24 7.85 1.77"}}, {"copies": 3, "per_nm²": 3.5, "each_further_copy_eV": {"rev-vdW-DF2": -2.23, "r²SCAN+rVV10": -2.68, "optB88-vdW": -2.22, "RPBE": -1.73, "range": "0.95 eV, 43% of their mean size (0.46 eV without RPBE)", "signs": "agree"}, "mean_of_all_copies_eV": {"rev-vdW-DF2": -2.23, "r²SCAN+rVV10": -2.67, "optB88-vdW": -2.23, "RPBE": -1.74}, "in_rev-vdW-DF2": {"copies_by_their_bonds": {"Cl to 3 Ni": 3}, "bonds_to_the_slab_Å": {"Cl–Ni": "2.27 to 2.28"}, "to_the_nearest_other_copy_Å": "4.94", "mean_bader_charge_e": -0.45, "work_function_eV": 5.2, "moment_of_the_cell_μB": {"clean": 41.45, "with_it": 41.37}, "largest_move_of_a_slab_atom_Å": 0.06, "the_last_copy's_wavenumbers_cm-1": "129 130 233", "structure_Å": "Cl 3.72 3.56 1.79; Cl -1.23 3.57 1.79; Cl 1.24 7.85 1.79"}}, {"copies": 4, "per_nm²": 4.7, "each_further_copy_eV": {"rev-vdW-DF2": -2.21, "r²SCAN+rVV10": -2.75, "optB88-vdW": -2.21, "RPBE": -1.72, "range": "1.03 eV, 46% of their mean size (0.54 eV without RPBE)", "signs": "agree"}, "mean_of_all_copies_eV": {"rev-vdW-DF2": -2.23, "r²SCAN+rVV10": -2.69, "optB88-vdW": -2.22, "RPBE": -1.73}, "in_rev-vdW-DF2": {"copies_by_their_bonds": {"Cl to 3 Ni": 4}, "bonds_to_the_slab_Å": {"Cl–Ni": "2.28"}, "to_the_nearest_other_copy_Å": "4.95", "mean_bader_charge_e": -0.45, "work_function_eV": 5.18, "moment_of_the_cell_μB": {"clean": 41.45, "with_it": 41.37}, "largest_move_of_a_slab_atom_Å": 0.07, "the_last_copy's_wavenumbers_cm-1": "127 127 232", "structure_Å": "Cl 3.71 3.56 1.79; Cl -1.23 3.56 1.79; Cl 1.24 7.85 1.79; Cl -3.71 7.85 1.79"}}, {"copies": 5, "per_nm²": 5.9, "each_further_copy_eV": {"rev-vdW-DF2": -1.89, "r²SCAN+rVV10": -2.13, "optB88-vdW": -1.89, "RPBE": -1.32, "range": "0.81 eV, 45% of their mean size (0.24 eV without RPBE)", "signs": "agree"}, "mean_of_all_copies_eV": {"rev-vdW-DF2": -2.16, "r²SCAN+rVV10": -2.58, "optB88-vdW": -2.16, "RPBE": -1.65}, "in_rev-vdW-DF2": {"copies_by_their_bonds": {"Cl to 3 Ni": 4, "Cl to 2 Ni": 1}, "bonds_to_the_slab_Å": {"Cl–Ni": "2.24 to 2.37"}, "to_the_nearest_other_copy_Å": "3.55 to 3.76", "mean_bader_charge_e": -0.44, "work_function_eV": 5.36, "moment_of_the_cell_μB": {"clean": 41.45, "with_it": 42.03}, "largest_move_of_a_slab_atom_Å": 0.05, "the_last_copy_is_bonded": "Cl to 3 Ni", "the_last_copy's_wavenumbers_cm-1": "118 130 237", "structure_Å": "Cl 4.95 6.26 1.88; Cl 1.27 7.83 1.77; Cl -1.24 4.99 1.81; Cl 0.02 1.45 1.78; Cl 4.95 2.71 1.83"}}, {"copies": 6, "per_nm²": 7.1, "each_further_copy_eV": {"rev-vdW-DF2": -1.72, "r²SCAN+rVV10": -1.96, "optB88-vdW": -1.72, "RPBE": -1.11, "range": "0.85 eV, 52% of their mean size (0.24 eV without RPBE)", "signs": "agree"}, "mean_of_all_copies_eV": {"rev-vdW-DF2": -2.09, "r²SCAN+rVV10": -2.47, "optB88-vdW": -2.08, "RPBE": -1.56}, "in_rev-vdW-DF2": {"copies_by_their_bonds": {"Cl to 3 Ni": 6}, "bonds_to_the_slab_Å": {"Cl–Ni": "2.22 to 2.55"}, "to_the_nearest_other_copy_Å": "3.47", "mean_bader_charge_e": -0.43, "work_function_eV": 5.51, "moment_of_the_cell_μB": {"clean": 41.45, "with_it": 42.35}, "largest_move_of_a_slab_atom_Å": 0.05, "the_last_copy's_wavenumbers_cm-1": "115 153 245", "structure_Å": "Cl 7.36 5.94 1.80; Cl 0.91 5.14 1.86; Cl 1.55 0.92 1.86; Cl 7.46 2.47 1.86; Cl 3.96 3.50 1.80; Cl 3.55 7.67 1.80"}}, {"copies": 7, "per_nm²": 8.3, "each_further_copy_eV": {"rev-vdW-DF2": -1.55, "r²SCAN+rVV10": -1.89, "optB88-vdW": -1.59, "RPBE": -0.99, "range": "0.90 eV, 60% of their mean size (0.34 eV without RPBE)", "signs": "agree"}, "mean_of_all_copies_eV": {"rev-vdW-DF2": -2.01, "r²SCAN+rVV10": -2.39, "optB88-vdW": -2.01, "RPBE": -1.48}, "in_rev-vdW-DF2": {"copies_by_their_bonds": {"Cl to 3 Ni": 6, "Cl to 1 Ni": 1}, "bonds_to_the_slab_Å": {"Cl–Ni": "2.13 to 2.48"}, "to_the_nearest_other_copy_Å": "3.42 to 3.63", "mean_bader_charge_e": -0.42, "work_function_eV": 5.76, "moment_of_the_cell_μB": {"clean": 41.45, "with_it": 42.61}, "largest_move_of_a_slab_atom_Å": 0.07, "the_last_copy_is_bonded": "Cl to 1 Ni", "the_last_copy's_wavenumbers_cm-1": "79 80 283", "structure_Å": "Cl -2.56 5.95 1.80; Cl 0.93 5.06 1.84; Cl 1.46 0.95 1.84; Cl 7.52 2.54 1.84; Cl 3.98 3.52 1.80; Cl 3.55 7.63 1.80; Cl 0.01 8.56 2.15"}}, {"copies": 8, "per_nm²": 9.4, "each_further_copy_eV": {"rev-vdW-DF2": -0.65, "r²SCAN+rVV10": -1.41, "optB88-vdW": -0.59, "RPBE": 0.14, "range": "1.55 eV, 222% of their mean size (0.82 eV without RPBE)", "signs": "differ, but only by RPBE's"}, "mean_of_all_copies_eV": {"rev-vdW-DF2": -1.84, "r²SCAN+rVV10": -2.27, "optB88-vdW": -1.83, "RPBE": -1.27}, "in_rev-vdW-DF2": {"copies_by_their_bonds": {"Cl to 3 Ni": 8}, "bonds_to_the_slab_Å": {"Cl–Ni": "2.20 to 2.40"}, "to_the_nearest_other_copy_Å": "3.23", "mean_bader_charge_e": -0.42, "work_function_eV": 5.65, "moment_of_the_cell_μB": {"clean": 41.45, "with_it": 43.34}, "largest_move_of_a_slab_atom_Å": 0.11, "the_last_copy's_wavenumbers_cm-1": "147 149 245", "structure_Å": "Cl 0.01 7.49 1.87; Cl 4.95 7.49 1.87; Cl 2.48 5.42 1.82; Cl -2.47 5.42 1.82; Cl 2.48 1.13 1.82; Cl 4.95 3.21 1.87; Cl 7.42 1.14 1.82; Cl 0.01 3.21 1.87"}}, {"copies": 9, "per_nm²": 10.6, "each_further_copy_eV": {"rev-vdW-DF2": -0.27, "r²SCAN+rVV10": -0.18, "optB88-vdW": -0.33, "RPBE": 0.36, "range": "0.69 eV, 242% of their mean size (0.15 eV without RPBE)", "signs": "differ, but only by RPBE's"}, "mean_of_all_copies_eV": {"rev-vdW-DF2": -1.67, "r²SCAN+rVV10": -2.04, "optB88-vdW": -1.67, "RPBE": -1.09}, "in_rev-vdW-DF2": {"copies_by_their_bonds": {"Cl to 2 Ni": 6, "Cl to 3 Ni": 2, "Cl to 1 Ni": 1}, "bonds_to_the_slab_Å": {"Cl–Ni": "2.13 to 2.32"}, "to_the_nearest_other_copy_Å": "3.18 to 3.36", "mean_bader_charge_e": -0.39, "work_function_eV": 6.02, "moment_of_the_cell_μB": {"clean": 41.45, "with_it": 44.08}, "largest_move_of_a_slab_atom_Å": 0.24, "the_last_copy_is_bonded": "Cl to 2 Ni", "the_last_copy's_wavenumbers_cm-1": "138 192 262", "structure_Å": "Cl -2.47 5.71 1.74; Cl 2.48 2.85 1.79; Cl -0.87 8.56 1.92; Cl 2.48 8.56 2.18; Cl 4.16 5.66 1.92; Cl -4.06 8.55 1.92; Cl 5.75 2.90 1.92; Cl -0.80 2.90 1.92; Cl 0.80 5.66 1.92"}}, {"copies": 10, "per_nm²": 11.8, "each_further_copy_eV": {"rev-vdW-DF2": 1.95, "r²SCAN+rVV10": 1.78, "optB88-vdW": 2.06, "RPBE": 2.84, "range": "1.06 eV, 49% of their mean size (0.28 eV without RPBE)", "signs": "agree"}, "mean_of_all_copies_eV": {"rev-vdW-DF2": -1.3, "r²SCAN+rVV10": -1.66, "optB88-vdW": -1.29, "RPBE": -0.7}, "in_rev-vdW-DF2": {"copies_by_their_bonds": {"Cl to 3 Ni": 6, "Cl to 2 Ni": 2, "Cl to 1 Ni": 2}, "bonds_to_the_slab_Å": {"Cl–Ni": "2.17 to 2.30"}, "to_the_nearest_other_copy_Å": "2.82 to 2.90", "mean_bader_charge_e": -0.36, "work_function_eV": 6.07, "moment_of_the_cell_μB": {"clean": 41.45, "with_it": 44.6}, "largest_move_of_a_slab_atom_Å": 0.37, "the_last_copy_is_bonded": "Cl to 3 Ni", "the_last_copy's_wavenumbers_cm-1": "232 254 271", "structure_Å": "Cl 3.74 0.92 1.71; Cl 3.24 5.63 2.05; Cl 8.69 0.69 1.85; Cl -1.09 3.68 1.67; Cl 6.20 2.13 2.47; Cl 1.69 2.94 2.05; Cl -1.22 6.41 2.47; Cl 6.02 4.87 1.71; Cl -3.70 7.85 1.80; Cl 1.22 7.67 1.67"}}, {"copies": 11, "per_nm²": 13.0, "each_further_copy_eV": {"rev-vdW-DF2": 0.7, "r²SCAN+rVV10": 0.78, "optB88-vdW": 0.76, "RPBE": 1.52, "range": "0.82 eV, 87% of their mean size (0.08 eV without RPBE)", "signs": "agree"}, "mean_of_all_copies_eV": {"rev-vdW-DF2": -1.12, "r²SCAN+rVV10": -1.43, "optB88-vdW": -1.11, "RPBE": -0.5}, "in_rev-vdW-DF2": {"copies_by_their_bonds": {"Cl to 3 Ni": 7, "Cl to 1 Ni": 4}, "bonds_to_the_slab_Å": {"Cl–Ni": "2.13 to 2.34"}, "to_the_nearest_other_copy_Å": "2.84 to 2.91", "mean_bader_charge_e": -0.33, "work_function_eV": 6.38, "moment_of_the_cell_μB": {"clean": 41.45, "with_it": 44.7}, "largest_move_of_a_slab_atom_Å": 0.19, "the_last_copy_is_bonded": "Cl to 3 Ni", "the_last_copy's_wavenumbers_cm-1": "209 250 288", "structure_Å": "Cl 8.71 0.73 1.75; Cl 1.24 2.14 2.42; Cl 3.98 3.71 1.66; Cl -1.49 3.71 1.65; Cl 1.24 7.85 1.71; Cl 1.24 4.94 1.75; Cl 6.19 2.16 2.53; Cl -1.25 6.41 2.53; Cl 3.74 6.41 2.53; Cl 3.67 0.74 1.75; Cl -3.70 7.55 1.66"}}], "denser_layers": "The search stopped once further copies bound over 3.5 eV more weakly than a lone one on PET-MAD. The last rows may lie past any real saturation.", "unevenness": "In rev-vdW-DF2 these counts lie above patches of a thinner and a denser layer: 10 (0.63 eV a cell). Either the copies gather into islands, or the cell or the search missed a lower arrangement.", "whether_the_methods_agree_on_further_copies": {"margin_eV": 0.05, "on_each_member's_sign": {"agree": 8, "disagree": 2}, "on_each_pair's_order": {"agree": 42, "disagree": 0, "too_close_to_tell": 3}}, "doubts": ["Some of these results are doubtful; see the notes after them."], "notes_on_the_results": {"doubts": ["The layer of 9 changes the cell's moment by +2.6 μB in rev-vdW-DF2, but by +0.6 in r²SCAN+rVV10, so their magnetic states may differ."]}, "run_times": ["a search for a fragment's layers with the learned potential PET-MAD (75 atoms): 1,377 s on 16 vCPUs (AMD EPYC).", "anneals by molecular dynamics, and relaxations with a learned potential, and not DFT, 10 runs (65 to 75 atoms): 76 to 205 s each on one shared H100.", "relaxations with a learned potential, and not DFT, 10 runs (65 to 75 atoms): 1 to 3 s each on one shared H100.", "rev-vdW-DF2 relaxation of a slab in our DFT code, 37 runs (64 to 75 atoms): 73 to 385 s each on 16 vCPUs (AMD EPYC, Intel Xeon).", "rev-vdW-DF2 single point on a slab in our DFT code, with a search for lower electronic states, 12 runs (64 to 75 atoms): 145 to 221 s each on 16 vCPUs (AMD EPYC, Intel Xeon).", "r²SCAN+rVV10 single point on a slab in our DFT code, with a search for lower electronic states, 11 runs (64 to 75 atoms): 314 to 1,044 s each on 16 vCPUs (AMD EPYC, Intel Xeon).", "optB88-vdW single point on a slab in our DFT code, with a search for lower electronic states, 11 runs (64 to 75 atoms): 158 to 506 s each on 16 vCPUs (AMD EPYC, Intel Xeon).", "RPBE single point on a slab in our DFT code, with a search for lower electronic states, 11 runs (64 to 75 atoms): 114 to 404 s each on 16 vCPUs (AMD EPYC, Intel Xeon).", "rev-vdW-DF2 force constants of an adsorbate by finite differences in our DFT code, 10 runs (65 to 75 atoms): 112 to 382 s each on 16 vCPUs (AMD EPYC, Intel Xeon)."]}